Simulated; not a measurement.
{"formula": "ScMgNiPt", "space_group": "F-43m", "property": "orbital make-up of the electronic states", "method": {"name": "r²SCAN, with Löwdin's projections of the states", "program": "our DFT code", "known_error": "In our tests on 61 crystals, our DFT code and VASP agreed within 0.05 eV on a centre and 1 point on a share nine times in ten, but another choice of orbitals often changes a share by 10 to 60% of itself, and typically moves a centre by 0.1 eV, or by 0.3 for an early metal's d and 0.7 for a metal's p."}, "notes": ["Our DFT code projects the states on free atoms' orbitals, made orthogonal by Löwdin's method, and our own script averages over energy, so counts and shares are approximate.", "A shell's centre is the mean energy of the middle 80% of its filled states, over all its element's atoms, and its marks are the means around their 10% and 90% points. Its count includes its share of the bonds, so a formally empty shell has one too.", "Energies are from the Fermi level, and states are counted down to −12 eV, or −17 for Sc 3d. A shell may have gaps between its marks, so its centre is a mean and needn't be a level. Weight in a distant band can pull a mark far out, and the centre too.", "Densities of states are of both spins, and are converged to about 5%, except beside narrow peaks and in dips. Those at the Fermi level are averaged over about 0.1 eV, so beside a steep edge they take in its tail.", "The rest of the states lies in shells that aren't named, such as most elements' outer s, or in no orbital, as between the atoms. Most metals' empty p shells aren't projected on, so their neighbours' counts and shares take in part of that weight.", "The d shell of Sc is wide enough to take in part of the neighbours' states, so its weight in the filled states and at the Fermi level can be too high.", "These states are calculated without spin–orbit coupling, which would split Pt 5d."], "values": {"filled_shells": {"Sc 3d": {"electrons_per_atom": 2.0, "centre_eV": -2.67, "lower_mark_eV": -4.8, "upper_mark_eV": -0.4}, "Ni 3d": {"electrons_per_atom": 9.0, "centre_eV": -1.65, "lower_mark_eV": -2.6, "upper_mark_eV": -1.0}, "Pt 5d": {"electrons_per_atom": 9.1, "centre_eV": -3.87, "lower_mark_eV": -4.7, "upper_mark_eV": -2.6}}, "states_at_the_fermi_level_per_eV_per_atom": 0.61, "mean_states_per_eV_per_atom_in_ranges_from_the_fermi_level": {"−1.5 to 0 eV": 0.66, "−0.3 to 0 eV": 0.59, "0 to 0.3 eV": 0.57, "0 to 1.5 eV": 0.54}, "shares_at_the_fermi_level_percent": {"Sc 3d": 29, "Ni 3d": 23, "Pt 5d": 10, "the rest": 38}, "states_at_the_fermi_level_per_eV_per_atom_of_its_element": {"Sc 3d": 0.71, "Ni 3d": 0.55, "Pt 5d": 0.24}}, "structure": {"cell": {"a": 6.31}, "sites": [["Sc", "4a", 0, 0, 0], ["Mg", "4b", 0.5, 0.5, 0.5], ["Ni", "4c", 0.25, 0.25, 0.25], ["Pt", "4d", 0.75, 0.75, 0.75]], "relaxed_in": "r²SCAN", "starting_structure": "a calculated one from the Alexandria database"}, "ground_state": {"method": "r²SCAN", "program": "our DFT code", "energy_above_hull_meV_per_atom": 47, "magnetic_order": "none"}, "notes_on_the_results": {"notes": ["Within 1.5 eV of the Fermi level the density of states, per eV and atom and averaged over about 0.1 eV, is highest (2.81) at the lower end of that range. Within 1.5 eV of the Fermi level it is lowest (0.28) at −0.65 eV."]}, "run_times": {"this_property": ["Our DFT code, r²SCAN single point with density of states (4 atoms, 10×10×10 k-mesh, 18×18×18 k-mesh for the density of states): 14 s on 4 vCPUs (AMD EPYC)."]}}